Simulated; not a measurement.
{"formula": "SbSeI", "space_group": "Pnma", "property": "relaxed structure and ground state", "method": {"name": "rVV10", "program": "VASP 6.6.1", "in_general": "The crystal is relaxed with density functional theory in VASP, a plane-wave PAW code, using rVV10, a nonlocal van der Waals functional, with spin. DFT starts from a learned potential's guess (PET-MAD or PET-OMat) where that lies near the starting structure, and from the starting structure too where the guess goes far. A few collinear magnetic orders are tried wherever a moment survives, and the relaxation keeps the starting symmetry unless such an order lowers it. All this is at 0 K, for perfectly ordered crystals, without zero-point energy, spin–orbit coupling or a Hubbard U. VASP gives the energies, forces and stresses, and our own optimiser moves the atoms and the cell, with the stress corrected for the finite cutoff.", "caveats": ["Spin–orbit coupling, which is left out, may narrow this gap. In our tests on 207 iodides, pooled over methods from PBE and r²SCAN to hybrids and G₀W₀, it took 0.2 eV off the gap in the median, and up to 0.5."]}, "values": {"volume_Å3_per_atom": 33.2, "density_g_per_cm3": 5.46, "formation_energy_eV_per_atom": -0.314, "band_gap_eV": 1.19, "least_direct_gap_eV": 1.24, "magnetic_order": "none"}, "structure": {"cell": {"a": 8.854, "b": 4.212, "c": 10.683}, "sites": [["Sb", "4c", 0.1188, 0.25, 0.1287], ["Se", "4c", 0.3314, 0.25, 0.453], ["I", "4c", 0.0153, 0.25, 0.6718]], "relaxed_in": "rVV10", "starting_structure": "a measured one from the Crystallography Open Database", "before_relaxation": {"space_group": "Pnma", "cell": {"a": 8.698, "b": 4.127, "c": 10.412}, "sites": [["Sb", "4c", 0.1183, 0.25, 0.1285], ["Se", "4c", 0.3346, 0.25, 0.4518], ["I", "4c", 0.0156, 0.25, 0.6735]]}}, "measured": ["Measured at an unlisted temperature: a = 8.698 Å, b = 4.127 Å and c = 10.412 Å (Ibanez et al., Journal of Solid State Chemistry, 1983; COD 1008204). The relaxed volume is 6.6% larger. In the measured cell, the relaxed fractional coordinates put every atom within 0.04 Å of its measured place."], "notes_on_the_results": {"notes": ["Relaxed SbSeI: space group Pnma, 12 atoms in the primitive cell, 33.20 Å³ per atom, 5.46 g/cm³", "Neighbours: Sb has 3 Se (1 at 2.69 and 2 at 2.86 Å) and 2 I at 3.22 Å. Se has 3 Sb (1 at 2.69 and 2 at 2.86 Å). I has 2 Sb at 3.22 Å (82° apart).", "The strongest bonds, judged by their lengths, form chains, and the shortest contact between those is Se–I at 3.65 Å.", "Formation energy: −0.314 eV per atom, from rhombohedral Sb (space group R-3m), trigonal Se (space group P3_121) and solid I₂ (space group Cmce).", "Magnetism: no moments survive from a start with parallel spins.", "Band gap (rVV10): 1.19 eV, indirect, from a point near k = (0.06, 0, 0.45) to a point near k = (0.39, 0, 0.42). At their nearest, the two edges' k-points lie 0.24 Å⁻¹ apart. The least direct gap is 1.24 eV, at a point near k = (0.28, 0, 0.39). Spin–orbit coupling, which is left out, may narrow this gap. In our tests on 207 iodides, pooled over methods from PBE and r²SCAN to hybrids and G₀W₀, it took 0.2 eV off the gap in the median, and up to 0.5. Here k is in the reciprocal axes of the conventional cell."]}, "run_times": {"this_calculation": ["VASP, rVV10 single point (12 atoms, 12 k-points, spin-polarised, light settings): 84 s on 16 vCPUs (AMD EPYC).", "The learned potential PET-OMat, finite-difference Hessian to precondition DFT's relaxation, 2 runs (12 atoms): 10 to 13 s each on 4 vCPUs (Intel Xeon).", "VASP, rVV10 relaxation, 2 runs (12 atoms): 4.2 min (60 k-points, 3 steps) and 6.5 min (12 k-points, 6 steps) on 16 vCPUs (AMD EPYC).", "VASP, rVV10 single point with band energies (12 atoms, 36 k-points, bands at 170 k-points): 7.5 min on 16 vCPUs (AMD EPYC).", "Together these used 5.3 vCPU-hours."]}}